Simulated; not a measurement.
{"material": "Fm-3m HfO₂(110), distorted by relaxation, on Im-3m Ta(110)", "what": "A dielectric film's permittivity, and the inverse capacitance of its ideal interface, calculated in r²SCAN+rVV10", "check_against_measurements": "The interface capacitance from this method failed its check against measurements, so it is only an ideal, abrupt interface's and shouldn't be taken for a real device's. On six measured capacitors it did worse than guessing, being about 60 m²/F too low for two of amorphous Al₂O₃, for which sapphire stood in, and from 7 too low to 9 too high for the others. The permittivities were far better than guessing, but also missed the bars that were set beforehand: the static one through a few crystals with soft modes, and the electronic one narrowly.", "cell": {"method": "Both lattices are from r²SCAN+rVV10 in VASP, and the electrode is strained to fit the film. This is the pair's smallest fit, whose faces needn't be those that would grow. The learned potential PET-MAD, with D3's dispersion, relaxed 32 placings and chose the endings and how the two lie. r²SCAN+rVV10 in our DFT code then relaxed the stack to 0.01 eV/Å, within any symmetry that it nearly had, and with the electrode's last 3 Å held where that potential left it. The DFT runs have no spin. It wasn't searched for unstable modes, and nothing tests whether the two would react.", "film": {"bulk_lattice_lengths_A": [5.038, 5.038, 5.038], "atoms": 144, "thickness_between_outer_atoms_A": 21.3, "plane_at_the_interface_before_relaxing": "4 Hf and 8 O"}, "electrode": {"bulk_lattice_lengths_A": [3.294, 3.294, 3.294], "atoms": 45, "thickness_between_outer_atoms_A": 9.4, "plane_at_the_interface_before_relaxing": "9 Ta", "strain_in_the_plane": "+2.0% and +2.0%"}, "shortest_distance_across": "2.09 Å, from the electrode's Ta to the film's O"}, "warnings": ["Some of these results are doubtful; see the notes after them."], "with_frozen_ions": {"method": "r²SCAN+rVV10, with electrons and then holes drawn in by a charged sheet over the film. The ions are frozen.", "program": "our DFT code", "no_value": "The gate changed the filling of the film's own levels by more than our limit, which is 2% of the added carriers, with both electrons and holes. That says nothing of a real stack's leakage, since this functional's gaps are too narrow and the levels may belong to the film's cut faces."}, "bulk_crystal": {"method": "The dielectric response of the film's bulk crystal in r²SCAN+rVV10, along the film's normal, at 0 K and in a fixed cell", "program": "our DFT code", "known_error": "Against measurements, the electronic value was 5% too high on average (41 crystals). The static one was a median of 5% off (43), but up to 60% too high where a mode is soft, and over three times too high in rutile.", "pressure_at_this_lattice_GPa": 1.4, "static_permittivity": 31.9, "electronic_permittivity": 4.93}, "structure": {"about": "As relaxed above. The first 144 atoms are the film's.", "cell_in_the_plane_A": [[7.125, 5.038], [-7.125, 5.038]], "symbols": "Hf O O Hf O O Hf O O Hf O O Hf O O Hf O O Hf O O Hf O O Hf O O Hf O O Hf O O Hf O O Hf O O Hf O O Hf O O Hf O O Hf O O Hf O O Hf O O Hf O O Hf O O Hf O O Hf O O Hf O O Hf O O Hf O O Hf O O Hf O O Hf O O Hf O O Hf O O Hf O O Hf O O Hf O O Hf O O Hf O O Hf O O Hf O O Hf O O Hf O O Hf O O Hf O O Hf O O Hf O O Hf O O Hf O O Hf O O Hf O O Ta Ta Ta Ta Ta Ta Ta Ta Ta Ta Ta Ta Ta Ta Ta Ta Ta Ta Ta Ta Ta Ta Ta Ta Ta Ta Ta Ta Ta Ta Ta Ta Ta Ta Ta Ta Ta Ta Ta Ta Ta Ta Ta Ta Ta", "positions_A": "-1.72 6.87 37.14; 3.63 3.10 37.42; 0.06 5.74 37.49; 0.07 4.40 35.88; -1.71 5.55 35.62; 5.41 3.07 35.56; -1.71 7.40 33.57; 0.07 8.90 33.79; -3.49 6.40 33.64; -3.49 4.94 32.02; -1.71 6.00 31.88; 5.40 3.50 31.92; -1.72 7.53 30.07; 3.61 3.99 30.14; 0.07 6.52 30.06; -3.51 5.05 28.36; -1.73 6.09 28.33; -1.73 8.61 28.33; -1.73 7.57 26.53; 3.59 4.03 26.53; -3.52 6.54 26.54; -3.49 5.05 24.74; -1.73 6.12 24.78; -1.74 8.64 24.78; -1.68 7.64 22.97; 3.67 4.04 22.93; -3.44 6.54 22.88; -3.43 5.08 21.12; -1.61 6.15 21.03; -1.60 8.65 21.19; -1.65 7.65 19.39; 3.80 3.88 19.43; -3.32 6.44 19.12; -3.74 4.93 17.55; -2.54 6.08 16.19; -1.60 8.71 17.48; 1.85 1.83 37.14; 0.07 3.10 37.42; -3.50 5.74 37.48; -3.50 4.40 35.87; -5.28 5.55 35.61; 1.85 3.07 35.57; 1.85 2.35 33.58; 3.63 3.86 33.80; 0.06 1.37 33.64; 0.06 -0.09 32.01; 1.85 0.96 31.91; 1.84 3.50 31.93; 1.84 2.51 30.07; 0.06 4.00 30.15; -3.51 6.51 30.11; 0.07 0.00 28.37; 1.83 1.06 28.33; 1.83 3.57 28.32; 1.84 2.57 26.49; 0.08 4.03 26.52; 0.06 1.51 26.49; 0.07 0.04 24.79; 1.86 1.09 24.68; 1.85 3.59 24.69; 1.90 2.54 22.89; 0.03 4.01 22.92; 0.10 1.53 22.82; 0.07 0.08 21.16; -5.19 6.15 21.02; 1.91 3.63 21.14; 1.88 2.53 19.24; 0.09 3.80 19.44; 0.01 1.40 19.40; 0.03 0.05 17.62; 1.77 1.21 17.57; 1.92 4.09 17.84; 1.85 6.87 37.14; 0.07 8.14 37.41; 3.63 5.74 37.48; 3.63 4.40 35.87; 1.84 5.54 35.63; -5.28 3.07 35.56; 1.84 7.40 33.57; -3.50 3.87 33.80; 0.07 6.40 33.64; 0.07 4.93 32.03; 1.84 6.00 31.88; 1.85 8.54 31.91; 1.85 7.53 30.07; 0.06 9.03 30.14; 3.63 6.51 30.10; 0.07 5.05 28.35; 1.86 6.09 28.31; 1.86 8.61 28.34; 1.85 7.56 26.53; 0.07 9.06 26.55; 0.05 6.55 26.56; 0.05 5.07 24.72; 1.84 6.11 24.80; 1.87 8.64 24.76; 1.80 7.62 22.98; 0.05 9.10 23.02; 0.06 6.54 23.01; 0.06 4.93 21.12; 1.72 6.15 21.04; 1.76 8.67 21.24; 1.80 7.64 19.43; 0.10 8.97 19.41; 0.06 6.45 18.84; 0.06 4.86 17.52; 3.05 6.43 16.37; 1.78 8.53 17.51; -1.72 1.83 37.14; -3.50 3.10 37.42; 0.06 0.70 37.47; 0.07 9.44 35.86; 5.41 5.55 35.62; -1.72 3.07 35.57; -1.72 2.35 33.58; 0.07 3.86 33.81; 3.62 6.40 33.64; 3.62 4.94 32.02; 5.40 6.00 31.90; -1.71 3.50 31.93; -1.71 2.50 30.07; -3.47 3.99 30.14; 0.07 1.47 30.13; 3.64 5.04 28.36; 5.42 6.10 28.33; -1.69 3.57 28.32; -1.71 2.57 26.51; -3.48 4.03 26.54; 3.66 6.54 26.52; 3.62 5.07 24.73; 5.42 6.12 24.65; -1.72 3.59 24.72; -1.76 2.53 22.90; -3.48 4.04 22.93; 3.54 6.55 22.92; 3.56 5.08 21.10; 5.33 6.13 21.16; -1.78 3.62 21.12; -1.76 2.56 19.25; -3.71 3.92 19.42; 3.51 6.42 19.24; 3.85 4.93 17.56; -1.68 1.34 17.50; -1.79 4.10 17.90; 1.85 7.98 6.00; 3.43 7.42 8.15; 1.84 7.96 10.49; 3.42 7.37 12.81; 1.91 7.99 15.43; -2.90 4.62 6.00; -1.32 4.06 8.15; -2.93 4.60 10.44; -1.33 4.03 12.64; -2.89 4.43 14.81; -0.53 6.30 6.00; 1.05 5.74 8.15; -0.52 6.31 10.43; 1.02 5.75 12.71; -0.67 6.27 14.98; -2.11 1.82 6.00; -0.53 1.26 8.15; -2.13 1.81 10.45; -0.56 1.23 12.72; -2.04 1.71 15.29; 0.26 3.50 6.00; 1.85 2.94 8.15; 0.27 3.48 10.42; 1.87 2.93 12.67; 0.21 3.57 14.74; 2.64 5.18 6.00; 4.22 4.62 8.15; 2.65 5.19 10.46; 4.25 4.60 12.73; 2.57 5.07 14.86; -1.32 9.10 6.00; 0.26 8.53 8.15; -1.31 9.10 10.46; 0.27 8.56 12.80; 5.80 4.08 15.02; -6.07 5.74 6.00; -4.49 5.18 8.15; -6.07 5.71 10.45; -4.51 5.15 12.71; 1.03 0.72 14.87; -3.70 7.42 6.00; -2.11 6.86 8.15; -3.69 7.41 10.41; -2.11 6.87 12.72; -3.66 7.36 14.93"}, "notes_on_the_results": {"warnings": ["In the film's middle, bonds have changed by 0.11 Å rms and the spacing by +0.9%. So it is no longer quite the named crystal."]}, "run_times": ["structure search with the learned potential PET-MAD and D3 (189 atoms): 463 s on 16 vCPUs (Intel Xeon).", "r²SCAN+rVV10 relaxation of the stack in our DFT code (189 atoms): 1,462 s on 32 vCPUs (AMD EPYC).", "r²SCAN+rVV10 gating of the stack with frozen ions in our DFT code, 2 runs (189 atoms): 1,167 to 1,191 s each on 32 vCPUs (AMD EPYC).", "r²SCAN+rVV10 dielectric response of the bulk crystal in our DFT code (3 atoms): 16 s on 16 vCPUs (AMD EPYC)."]}